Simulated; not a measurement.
{"formula": "(H3O)In(HPO3)2", "space_group": "P6_3mc", "property": "large polarons", "method": {"name": "r²SCAN+rVV10, by Fröhlich's model and Feynman's solution of it, from the band masses, the Born charges and the vibrations at Γ, with the response to a field in r²SCAN", "program": "dft", "known_error": "In our tests on six simple semiconductors and halides, the electrons' coupling lay within 20% of the value that follows from measurements in five (listed by Devreese, arXiv:cond-mat/0004497) and was half of it in CuCl (whose measured phonon we took from memory), and holes, edges of d or f bands and compounds of Pb, Bi or Po weren't tested."}, "notes": ["The remaining notes are on the crystal's structure and ground state.", "The gap in r²SCAN+rVV10 is typically 20 to 30% too narrow, by our tests."], "caution": "Some of these results are doubtful; see the notes after them.", "structure": {"cell": {"a": 5.52, "c": 12.239}, "sites": [["In", "2b", "1/3", "2/3", 0], ["H", "2a", 0, 0, 0.0477], ["H", "2b", "1/3", "2/3", 0.7421], ["H", "6c", 0.2346, 0.7654, 0.3335], ["P", "2a", 0, 0, 0.4336], ["P", "2b", "1/3", "2/3", 0.6285], ["O", "2b", "1/3", "2/3", 0.3091], ["O", "6c", 0.1515, 0.8485, 0.8916], ["O", "6c", 0.4858, 0.5142, 0.5941]], "relaxed_in": "r²SCAN+rVV10", "starting_structure": "a measured one from the Crystallography Open Database"}, "values": {"electron_frohlich_coupling": null, "electron_polaron_binding_meV": null, "electron_polaron_mass_m_e": null, "hole_frohlich_coupling": null, "hole_polaron_binding_meV": null, "hole_polaron_mass_m_e": null, "mean_longitudinal_polar_phonon_meV": null}, "ground_state": {"method": "r²SCAN+rVV10", "program": "dft", "energy_above_hull_meV_per_atom": 55, "magnetic_order": "none"}, "notes_on_the_results": {"notes": ["A vibration at Γ is imaginary, at 519i cm⁻¹, so the crystal would distort. That vibration's kinetic energy is 87% H and 13% O. The model can't be solved with that vibration. ε∞, which doesn't depend on the vibrations, is 2.58.", "The remaining notes are on the crystal's structure and ground state.", "Its cell's c ends 7% shorter than in the measured structure from which it began. The calculation leaves out thermal and zero-point expansion."]}, "run_times": {"this_property": ["r²SCAN+rVV10 finite-difference Γ-point phonons with their ground state (30 atoms, 32 k-points): 77 s on 16 vCPUs (AMD EPYC).", "r²SCAN DFPT permittivity and Born charges with their ground state (30 atoms, 32 k-points, further k-points of its own for the field's response): 17 s on 16 vCPUs (AMD EPYC).", "r²SCAN+rVV10 single point with band energies (30 atoms, 32 k-points, bands at 42 k-points): 13 s on 16 vCPUs (Intel Xeon).", "Together these used 29 vCPU-minutes."]}}